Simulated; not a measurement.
{"formula": "La12Co5Sb", "space_group": "Immm", "property": "plasma frequency and Fermi velocity", "method": {"name": "r²SCAN", "program": "The DFT code and BoltzTraP2 26.3.1", "known_error": "In our tests on 28 metals, its plasma frequencies missed the measured ones by 13% in the median and were mostly too high, most of all in the magnets Fe and FeSn, at 1.7 and 2.6 times the measured."}, "notes": ["BoltzTraP2 interpolated the bands from 3736 irreducible k-points. The sums over the Fermi surface are at 300 K, without spin–orbit coupling. The plasma frequency is Drude's, unscreened. All electrons are taken to have one mean free path λ, which isn't calculated. Correlations that make electrons heavier are left out.", "The remaining notes are on the crystal's structure and ground state.", "r²SCAN puts the magnetic metals Cr, Fe and Co too low in energy beside many of their compounds, so one that has been made can seem unstable, most of all where that element is among its competing phases."], "values": {"plasma_frequency_eV": 1.83, "rms_fermi_velocity_1e5_m_per_s": 2.1, "resistivity_times_mean_free_path_1e-16_ohm_m2": 33.7, "lowest_plasma_frequency_eV": 1.49, "highest_plasma_frequency_eV": 2.04, "resistivity_times_mean_free_path_along_best_axis_1e-16_ohm_m2": 27.3, "resistivity_times_mean_free_path_along_worst_axis_1e-16_ohm_m2": 46.6}, "structure": {"cell": {"a": 9.74, "b": 10.04, "c": 10.38}, "sites": [["La", "8l", 0, 0.1849, 0.1873], ["La", "8m", 0.3158, 0, 0.3283], ["La", "8n", 0.3152, 0.1758, 0], ["Co", "2a", 0, 0, 0], ["Co", "4g", 0, 0.3586, 0], ["Co", "4j", 0.5, 0, 0.1327], ["Sb", "2c", 0.5, 0.5, 0]], "relaxed_in": "r²SCAN", "starting_structure": "a calculated one from the Alexandria database"}, "ground_state": {"method": "r²SCAN", "program": "dft", "energy_above_hull_meV_per_atom": 68, "magnetic_order": "none"}, "notes_on_the_results": {"notes": ["The plasma frequency is 2.04 eV along c, 1.91 along b and 1.49 along a, with a root mean square of 1.83. On their own k-mesh, these sums have 0.82 states per eV and atom at the Fermi level.", "The resistivity times λ is 27.3 × 10⁻¹⁶ Ω m² along c, 32.4 along b and 46.6 along a, with a harmonic mean of 33.7."]}, "run_times": {"this_property": ["r²SCAN single point with band energies, 16 runs (18 atoms, 96 k-points): from 23 s (bands at 38 k-points) to 2.4 min (bands at 747 k-points) on 16 vCPUs (AMD EPYC), summing to 25 min.", "BoltzTraP2, band interpolation and Boltzmann transport, 5 runs (18 atoms, 10 bands): from 3 s (38 irreducible k-points) to 9 s (1,245 irreducible k-points) on 4 vCPUs (AMD EPYC), summing to 21 s.", "BoltzTraP2, band interpolation and Boltzmann transport (18 atoms, 10 bands, 3,736 irreducible k-points): 71 s on 32 vCPUs (AMD EPYC).", "Together these used 7.2 vCPU-hours."]}}